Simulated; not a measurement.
{"formula": "Mg3ZnGa3", "space_group": "C2/m", "property": "optical response and colour of a metal", "method": {"name": "r²SCAN", "program": "dft", "known_error": "In our tests on 21 metals, its reflectance near 633 nm missed the measured one by 4 percentage points in the median, but by 19 to 28 in copper, TiN and AuAl₂, and in an earlier test by 38 in VN."}, "notes": ["The spectrum is that of independent particles, without local fields or spin–orbit coupling. The free electrons' damping isn't calculated, but taken as 0.1 eV. The transitions between bands are smeared by 0.1 eV, and their lifetimes, which would smooth peaks and dips, are left out.", "A reflectance is a flat surface's at normal incidence, and the colour is that of its mirror reflection in daylight. They and ε are means over polarisations. The film is free-standing and has that mean ε, and the sunlight is AM1.5G. The sphere is far smaller than the wavelength, and a value for a range is a mean over photon energy. The dip is the lowest clear local minimum from 390 to 750 nm, and its place is only rough.", "The lowest plasmon is taken as the first energy at which ε₁ rises through zero with an ε₂ under 2, or under 5 if that zero is sharp. The strongest peak of energy loss can lie far higher. Over 8 eV ε₁ often grazes zero, so the plasmon can be many eV wide, and another zero could have counted. Its energy hasn't been tested against measurement."], "structure": {"cell": {"a": 9.743, "b": 4.146, "c": 13.777, "beta": 107.99}, "sites": [["Mg", "4i", 0.0215, 0, 0.3737], ["Mg", "4i", 0.1063, 0, 0.9245], ["Mg", "4i", 0.2334, 0, 0.2264], ["Zn", "4i", 0.2669, 0, 0.6172], ["Ga", "4i", 0.3642, 0, 0.4559], ["Ga", "4i", 0.3878, 0, 0.9233], ["Ga", "4i", 0.4836, 0, 0.7728]], "relaxed_in": "r²SCAN", "starting_structure": "a calculated one from the Alexandria database"}, "values": {"unscreened_plasma_energy_of_free_electrons_eV": 5.36, "least_unscreened_plasma_energy_over_polarisations_eV": 4.28, "polarisation_of_plasmon_and_onset": "in the direction in which the crystal conducts best", "lowest_plasmon_eV": 13.07, "interband_onset_eV": null, "reflectance_percent": {"450 nm": 75, "550 nm": 66, "633 nm": 60, "650 nm": 59}, "permittivity_at_633_nm": {"ε1": 0.68, "ε2": 33}, "dip_in_reflectance": {"wavelength_nm": 670, "reflectance_percent": 59}, "interband_ε2": {"0.5 eV": 87, "0.75 eV": 51, "1 eV": 35, "1.25 eV": 28, "1.5 eV": 30, "2 eV": 33, "3 eV": 16, "5 eV": 3.0}, "colour_CIELAB": {"L*": 85, "a*": -3, "b*": -7, "C*": 7}, "sunlight_absorbed_by_an_opaque_piece_percent": 31, "daylight_through_a_10_nm_film_percent": 11, "width_of_hyperbolic_range_eV": 0.0, "absorption_of_a_small_sphere_in_water_um2_per_um3": {"400 to 700 nm": 7.7, "700 to 1350 nm": 4.2}, "mean_interband_ε2_from_800_to_2500_nm": 42}, "ground_state": {"method": "r²SCAN", "program": "dft", "energy_above_hull_meV_per_atom": 26, "magnetic_order": "none"}, "notes_on_the_results": {"notes": ["The free electrons' plasma energy is 5.36 eV (6.4 along b, 5.2 at 32° from c and 4.3 at 14° from a). The plasmon is given for light polarised in the direction in which the crystal conducts best. That polarisation's ε₁ first rises through zero at 1.84 eV, but with an ε₂ of 17 that is too damped to count as a plasmon. The lowest zero that is sharp, or has little loss, is the plasmon at 13.07 eV.", "Up to 8 eV, the mean ε₂ of the transitions between bands has a local peak of 37 at 2.3 eV. For light polarised in the direction in which the crystal conducts best, the ε₂ of the transitions between bands is already over 1 at 0.3 eV, the lowest energy that is looked at, so no onset is given. A clear window, in which it stays under 1 just above the plasmon, is looked for only where the plasmon lies under 5 eV.", "At 633 nm, by axis, ε is −15 + 39i at 5° from c, 3.6 + 18i along b and 13 + 42i nearly perpendicular to the bc plane. Depending on the polarisation, the reflectance runs from 49 to 70%, a contrast of 21 points.", "Between 0.5 and 5 eV, a small sphere of it in water absorbs with its most prominent peak at 1.80 eV, where its cross-section for each volume is 7.2 μm² per μm³ and ε is −1.4 + 16i for the polarisation that absorbs most. By 5 eV that cross-section has risen further, to 79. The sphere's plasmon needs ε₁ near −3.5 and a small ε₂.", "From 0.84 eV to 2.40 eV, ε₁ is negative for one polarisation and positive for another. But to count as hyperbolic it has to be larger in size than ε₂ in both, and no such range is 0.05 eV wide. Within that stretch it comes nearest at 2.20 eV, where ε is −18 + 34i at 6° from c and 12 + 25i along b."]}, "run_times": {"this_property": ["r²SCAN single point with independent-particle optics (14 atoms, 288 k-points, 144-point k-mesh for the optics, 161 bands, k·p interpolation between the k-points): 3.6 min on 4 vCPUs (Intel Xeon 6975P-C)."]}}